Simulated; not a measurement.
{"formula": "CdGaAlTeS3", "space_group": "P1", "property": "band gap", "method": {"name": "HSE06, without phonons or spin–orbit coupling, but for the values that name the coupling", "program": "dft", "known_error": "In our tests on 150 semiconductors to which it gave 1 to 4 eV, HSE06 missed the measured gap by 0.3 eV on average, and was up to about 1 eV too narrow in ionic ones."}, "notes": ["HSE06's band edges were sought on its k-mesh, at points where the ground state's bands lie at or near their edges, and where its own levels pointed to a narrower gap. So a place that symmetry doesn't fix is usually taken from those bands, and is only rough.", "The change that spin–orbit coupling makes to the gap is from HSE06 made self-consistent with it.", "Coordinates of k are in the reciprocal axes of the conventional cell."], "structure": {"cell": {"a": 5.653, "b": 5.834, "c": 6.497, "alpha": 113.59, "beta": 114.11, "gamma": 92.06}, "sites": [["Cd", "1a", 0, 0, 0], ["Ga", "1a", 0.2191, 0.7343, 0.4798], ["Al", "1a", 0.4758, 0.5206, -0.0008], ["Te", "1a", 0.5917, 0.1455, 0.695], ["S", "1a", 0.1258, 0.6125, 0.7376], ["S", "1a", 0.3705, 0.4158, 0.2554], ["S", "1a", 0.8503, 0.8448, 0.2524]], "relaxed_in": "r²SCAN+rVV10", "starting_structure": "a calculated one from the Open Quantum Materials Database"}, "values": {"band_gap_eV": 3.03, "gap_type": "indirect, but nearly direct", "valence_top_at": "near k = (−0.34, 0.32, 0.16)", "conduction_bottom_at": "Γ", "least_direct_gap_eV": 3.05, "least_direct_gap_at": "Γ", "band_gap_with_spin_orbit_eV": 2.98, "gap_type_with_spin_orbit": "direct, or nearly so", "least_direct_gap_with_spin_orbit_eV": 2.98}, "ground_state": {"method": "r²SCAN+rVV10", "program": "dft", "energy_above_hull_meV_per_atom": 51, "band_gap_eV": 2.54, "band_gap_with_spin_orbit_eV": 2.5, "magnetic_order": "none"}, "run_times": {"this_property": ["HSE06 single point with band energies, 2 runs (7 atoms): 17 s (3×3×3 k-mesh, bands at 1 k-point) and 34 s (4×4×4 k-mesh, bands at 3 k-points) on 16 vCPUs (Intel Xeon).", "HSE06+SOC single point with band energies (7 atoms, 3×3×3 k-mesh, bands at 1 k-point): 59 s on 16 vCPUs (Intel Xeon).", "Together these used 29 vCPU-minutes."]}}